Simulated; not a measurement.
{"formula": "Ba3Sr2Au4", "space_group": "C2/m", "property": "Mössbauer parameters", "of": {"nucleus": "197Au"}, "method": {"name": "r²SCAN", "program": "dft", "known_error": "Those of linear gold(I) were 11 to 38% too small, and those of square-planar gold(III) up to 1.9 mm/s off, most of all where the measured one is near zero."}, "notes": ["Spin–orbit coupling is left out, which can move the gradients at and beside Au. In our tests it moved some heavy elements' by next to nothing, and Bi's in Bi₂Se₃ by over half.", "The line was fitted to shifts from −1.47 to +2.45 mm/s, so one outside that range may be further off."], "values": {"sites": {"Au1": {"isomer_shift_mm_per_s": null, "quadrupole_splitting_mm_per_s": 0.4, "Vzz_1e21_V_per_m2": 3.79, "asymmetry": 0.17, "Vzz_axis": "at 24° to its shortest bond (to Sr)"}, "Au2": {"isomer_shift_mm_per_s": null, "quadrupole_splitting_mm_per_s": -0.71, "Vzz_1e21_V_per_m2": -6.71, "asymmetry": 0.12, "Vzz_axis": "towards a neighbouring Sr"}}}, "structure": {"cell": {"a": 15.47, "b": 4.664, "c": 11.393, "beta": 121.04}, "sites": [["Ba", "2a", 0, 0, 0], ["Ba", "4i", 0.1959, 0, 0.7954], ["Sr", "4i", 0.3879, 0, 0.6074], ["Au", "4i", 0.206, 0, 0.307], ["Au", "4i", 0.4045, 0, 0.1074]], "relaxed_in": "r²SCAN", "starting_structure": "a calculated one from the Alexandria database"}, "ground_state": {"method": "r²SCAN", "program": "dft", "energy_above_hull_meV_per_atom": 48, "magnetic_order": "none"}, "notes_on_the_results": {"notes": ["The parameters are for atoms at rest. Velocities are for the γ ray of 77.3 keV. The splitting has the sign of eQVzz, for the ground level's tabulated quadrupole moment Q of +547 mb (Stone, IAEA, INDC(NDS)-0833, 2021). A site's number counts its element's sites in the structure's order.", "At Au1 the isomer shift comes out as +8.66 mm/s.", "At Au2 the isomer shift comes out as +8.74 mm/s.", "By Löwdin's projections in the DFT code, Au1's d orbitals hold 9.71 electrons, and dxy + dx²−y² − (dxz + dyz)/2 − dz² is 0.00, with z along the axis of Vzz; Au2's d orbitals hold 9.73 electrons, and dxy + dx²−y² − (dxz + dyz)/2 − dz² is 0.00, with z along the axis of Vzz. These counts move charge from anions to cations, so they compare only between sites with like neighbours, and to about 0.03 electron. A positive imbalance makes Vzz more positive, but uneven p orbitals, which aren't counted, often outweigh it.", "The isomer shift is against a source in Pt, from the density at the nucleus by a straight line that is fitted to the measured shifts of 12 sites. It misses those by nearly a fifth of their range, so the shift isn't given as a value."]}, "run_times": {"this_property": ["r²SCAN single point with electric field gradients (9 atoms, 1,152 k-points): 62 s on 16 vCPUs (Intel Xeon).", "r²SCAN single point with electric field gradients on a coarser k-mesh as a check (9 atoms, 540 k-points): 87 s on 4 vCPUs (Intel Xeon).", "r²SCAN single point (9 atoms, 288 k-points): 18 s on 16 vCPUs (AMD EPYC).", "Together these used 27 vCPU-minutes."]}}